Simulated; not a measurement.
{"material": "amorphous B₆₀H₄₀ at 1.435 g/cm³", "nominal_atomic_percent": {"B": 60.0, "H": 40.0}, "how_its_cells_were_made": "Learned potentials (NEPs) cooled 6 melts of about 140 atoms (starting temperature 1800 to 2400 K) at 4 to 77 K/ps, at the stated density. Of several coolings of each, the amorphous one of lowest energy was annealed by the learned potential PET-MAD. The amorphous ones were 6 from NEP89. VASP, in r²SCAN+rVV10 without spin, then relaxed each glass's atoms at 0 K. Springs hindered gas molecules from forming while it was hot. The density is an input. So fast a quench leaves far more dangling bonds than a real film has, and the composition may really crystallise or unmix.", "cells": 5, "density": {"method": "It's an input.", "g_per_cm3": 1.43}, "pressure": {"method": "The static pressure at that density, in r²SCAN+rVV10 by our DFT code.", "known_error": "It was within 1.5 GPa of VASP's in 19 films. It depends on the quench, and isn't a prediction of a deposited film's stress.", "gpa": 2.7}, "thermal_conductivity": {"method": "Calculated by the harmonic theory of Allen and Feldman, in r²SCAN+rVV10 without spin, by our plane-wave PAW DFT code. That relaxed each cell's atoms again at its volume, to 0.003 eV/Å, and found its force constants by perturbation theory, at 500 eV and the k-point (¼, ¼, ¼). They were interpolated to 4×4×4 wavevectors, with the long-ranged forces of the Born charges. A mode's diffusivity sums its couplings to the others by the heat flux, and we gave that sum's delta function a Gaussian's standard deviation of 1.9 meV, which is four spacings of the lower half of the modes. The modes have Bose–Einstein statistics, and the structure is frozen at every temperature. Anharmonicity, the long free paths of sound waves, any electrons' heat and a film's interfaces are left out.", "known_error": "It failed its check, and can read far too low. For 17 films of silicon nitride, silicon and carbon at room temperature, it gave a median 0.7 of the measured value, and 0.4 to 1.0 for eight in ten. It told them apart no better than one constant does. Hydrogenated silicon came out at a third of the measured value, and a bulk diamond-like carbon at under a tenth. Three carbon films read 0.8 to 1.5 at room temperature, and 0.4 to 0.9 at 100 K.", "numerical_tests": "In tests on ten networks' cells, more k-points moved the value at 300 K by 1% or less, and the Born charges' forces by up to 3%. Twice the atoms raised silicon's by 11%. VASP's force constants, with our own sum, agreed within about 1% in one cell.", "cautions": ["Some of these results are doubtful; see the notes after them."], "at_300_k_w_per_m_k": 0.414, "its_standard_error_over_the_cells": 0.01, "by_cell_at_300_k_w_per_m_k": {"1": 0.417, "2": 0.409, "3": 0.375, "4": 0.458, "5": 0.413}, "thermal_diffusivity_at_300_k_mm2_per_s": 0.21, "by_temperature_w_per_m_k": {"100 K": 0.201, "150 K": 0.259, "200 K": 0.314, "250 K": 0.367, "300 K": 0.414, "400 K": 0.489, "500 K": 0.538, "600 K": 0.572}, "notes_on_the_results": {"cautions": ["In every cell, halving or doubling the Gaussian changes the value at 100 K by 17 to 19%."]}}, "minimum_thermal_conductivity": {"method": "Cahill and Pohl's formula, for comparison, with the speeds of sound from Voigt's averages of VASP's r²SCAN+rVV10 elastic constants. For those a learned potential proposed how the ions follow a strain.", "known_error": "For 17 films, the value at 300 K was a median 0.75 of the measured one, and 0.55 to 1.5 for eight in ten. It told them apart no better than one constant does.", "longitudinal_and_transverse_speeds_km_per_s": [7.33, 4.2], "at_300_k_w_per_m_k": 1.6, "at_high_temperature_w_per_m_k": 2.2}, "thermodynamics": {"method": "Our harmonic sums over the same r²SCAN+rVV10 modes of our DFT code, at constant volume.", "known_error": "They weren't checked against measurements. They leave out anharmonicity, expansion, the glass transition and the configurational entropy.", "heat_capacity_j_per_g_k": {"100 K": 0.229, "150 K": 0.451, "200 K": 0.748, "250 K": 1.07, "300 K": 1.38, "400 K": 1.87, "500 K": 2.22, "600 K": 2.47}, "vibrational_entropy_at_300_k_j_per_k_and_mole_of_atoms": 5.95, "zero_point_energy_mev_per_atom": 180.0}, "vibrations": {"method": "Our sums over the same harmonic r²SCAN+rVV10 modes and Allen–Feldman diffusivities of our DFT code, with the cells pooled. A participation ratio is 1 where all atoms share a mode's energy equally.", "known_error": "They weren't checked against measurements. In four cells of various glasses, VASP's wavenumbers agreed within about 5 cm⁻¹ (root mean square). So small a cell describes the lowest band poorly, and overstates a localised mode's participation ratio.", "columns": ["per cent of the modes", "their mean diffusivity in mm²/s", "per cent of the conductivity at 300 K", "their mean participation ratio at Γ", "per cent of the infrared intensity at Γ, by the Born charges of every cell"], "by_wavenumber_per_cm": {"0 to 200": [4.9, 0.828, 49.9, 0.37, 1.2], "200 to 400": [7.0, 0.202, 15.3, 0.26, 4.1], "400 to 600": [14.7, 0.096, 10.9, 0.26, 8.5], "600 to 800": [22.4, 0.108, 12.9, 0.35, 11.4], "800 to 1000": [29.5, 0.107, 10.1, 0.3, 12.6], "1000 to 1200": [7.1, 0.054, 0.8, 0.14, 6.6], "1200 to 1400": [0.8, 0.031, 0.0, 0.02, 6.7], "1400 to 1600": [0.2, 0.0, 0.0, 0.01, 0.5], "1800 to 2000": [0.3, 0.102, 0.0, 0.01, 18.7], "2000 to 2200": [0.5, 0.012, 0.0, 0.01, 5.3], "2200 to 2400": [0.1, 0.0, 0.0, 0.01, 0.5], "2400 to 2600": [1.0, 0.002, 0.0, 0.01, 6.7], "2600 to 2800": [10.7, 0.004, 0.0, 0.02, 15.7], "2800 to 3000": [0.7, 0.0, 0.0, 0.01, 1.0]}}, "dielectric_response": {"method": "Perturbation theory in r²SCAN+rVV10 by our DFT code, on a shifted 2×2×2 mesh, with the ions' part from the harmonic modes at Γ. One soft mode can dominate that part in a cell, so these are medians over every cell.", "known_error": "These weren't checked against measurements, and defect levels in a quenched cell's gap can inflate them. In 16 cells the electronic constant was a median 7% above that of a method in VASP, and the static one 11%.", "electronic_dielectric_constant": 5.07, "static_dielectric_constant": 6.04, "mean_born_charges_e": {"B": 0.12, "H": -0.17}}, "notes_on_the_results": {"remarks": ["At this density 1 of the 6 melts ended with a large hole, or with no network that runs through the cell in all three directions, and is left out."]}, "run_times": ["r²SCAN+rVV10 relaxation, perturbation theory with a field and Allen–Feldman sums in our DFT code, 5 runs (140 atoms): 619 to 680 s each on 16 vCPUs (AMD EPYC)."]}